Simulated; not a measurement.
{"what": "the O 1s XPS line at a defect", "defect": "interstitial H", "place": "0.3 Å into the amorphous Al₂O₃ from interface 2, the lower As-terminated (001) face of In₀.₅Ga₀.₅As under Al₂O₃", "stack": "Al₂O₃ on As-terminated In₀.₅Ga₀.₅As(001)", "model": "The clean cell has 247 atoms and is 11.8 × 11.7 Å in the plane. It repeats 20 Å of In₀.₅Ga₀.₅As and 12 Å of amorphous Al₂O₃, with no vacuum. The cell is a periodic stack of 20 Å of In₀.₅Ga₀.₅As(001), at its own r²SCAN lattice in the plane, and 12 Å of amorphous Al₂O₃, of about 3.2 g/cm³. The alloy is ordered, with In and Ga in alternate planes that are normal to the interface. The channel's two faces have 13 As–Al and 4 As–H bonds, and 4 As–As between their own atoms. The film has just enough oxygen to close every shell. The learned potentials NEP89 and PET-MAD melted the film and cooled it over about 110 ps, with restraints that kept the faces' chosen bonds, the layers and a small dipole, and kept it from crystallising. It was chosen from several such quenches for a clean gap and a weak field in the channel, in r²SCAN. r²SCAN made and undid 12 defects in it, to let it settle, and relaxed its atoms and its period. A real interface has many local structures, and this is only one model. Its faces' As was allowed to bond to the film's metal but not to O, which sets a large dipole. Seven As atoms there are threefold. In HSE06 the film's bands, and probably its defects' levels with them, lie 1.7 eV lower against the channel than on a cation-terminated (001) face, and the barrier for electrons is 1.1 eV in place of 2.8. Measured barriers are nearer the latter.", "method": "XPS binding energies by ΔSCF in VASP 6.6.1, with plane waves to 420 eV and PAW potentials, in the screened hybrid HSE06, the meta-GGA r²SCAN and the GGA PBEsol, each self-consistent. A binding energy is the total energy with one core electron taken from one atom, less the ground state's, with the atoms held. The valence electrons relax about the hole. The hole is spherical and has no spin, and the other core electrons are frozen, so there are no multiplets, spin–orbit splittings, satellites or widths. The structures were relaxed beforehand in our DFT code's HSE06. The runs have the one k-point (¼, ¼, ¼). The electron leaves the cell, and the hole's periodic images are removed by this study's own solution of Komsa and Pasquarello's model, with the layers' calculated optical permittivities. That leaves a lone hole at its nearest interface, with the thick layer on each side going on for ever, and with any layer of under 8.5 Å between them as it is. No layer has free carriers. The defect has the lowest form that a search found near its site, from starts that were built by rule or proposed by learned potentials. It's named as it was built, and its bonds show what it became. Only a few of the added and near atoms have a hole. Most near ones were picked for a bond to an added atom or for the largest change of their potential in our DFT code, so they aren't typical. Each charge has the spin that a search for lower electronic states found in our DFT code, and keeps it with the hole. Of the charges that stayed at the defect, those given are up to three that HSE06 has lowest as the Fermi level crosses the gap of In₀.₅Ga₀.₅As, with the one at its top, and the neutral one of a bare O vacancy. None under −4 was tried, and those over +4 only for some impurities and added protons. The defect's own images are removed by that model too, with static permittivities, and its cell is lined up with the clean stack at the far atoms. The PAW files are Al_GW, As_GW, Ga_d, H, In_d and O. VASP's warning from BRMIX comes once, as a charged cell's run starts from neutral atoms' densities, and is harmless there. Where mixing didn't settle, a run went on by direct minimisation, and any error from FEXCP is that first try's.", "known_errors": "Against measurements, this study's HSE06 values (r²SCAN's at metals) were off on average by 0.32 eV (28.4%) in 55 shifts of atoms at interfaces or defects (with the right sign in 50 of the 51 of 0.3 eV or more), 0.33 eV (12.1%) in 16 shifts between layers (with the right sign in 16 of the 16 of 0.3 eV or more) and 0.42 eV (42% of a typical shift of 1 eV) in 38 lines counted from another element's or from a metal's Fermi level. Our marks are 25% with nine right signs in ten for each of the first two groups, and 0.5 eV for the third. By those, the first misses. Without GeO₂'s values, whose miss led us to change Ge's PAW file, the first group was 0.29 eV (26.6%) off, and the first misses. 49 more measured values have no calculated one. A measured peak's assignment to a bonding is itself often inferred, and some were measured on another shell, as Ga's and Ge's 3d. Of the shifts in the first two groups, O's 12 were 0.50 eV (32.1%) off. As a test of the frozen core, HSE06's shifts between gas molecules were set against all-electron ΔSCF in PySCF: O 1s was, on average over 15 shifts, 0.02 eV (1%) off. In r²SCAN, a cell of twice the area moved six shifts in three clean stacks by up to 0.04 eV (4% of a shift of 1 eV), and a 4 × 4 mesh of k-points by up to 0.01. A shift between two layers includes this model's interface dipole. Its error can only be judged from the band offsets, which have the functional's own error too. In our DFT code's HSE06 its barrier for holes from In₀.₅Ga₀.₅As into amorphous Al₂O₃, as a mean over its interfaces, is 1.17 eV (44%) over one laboratory's measurement. Over this study's defects the size checks average 0.02, 0.03 and 0.07 eV at charges 0, ±1 and ±2 (about 9, 3 and 6% of the initial-state changes), though far-reaching forms have none. At ±3 and ±4, where few have one, the correction for the defect's images averages 0.4 eV (25%). No higher charge has one, so those are the least sure. ", "notes": ["With the defect in charge +1, 4 bonds beyond the defect's own atoms have formed or broken, so the changes include a rearrangement of the stack."], "conventions": "A shift is positive where the binding energy is higher, and counts from a layer's mean line in the clean stack: O 1s from that of the amorphous Al₂O₃. A mean line is that of the layer's regular inner atoms, with their mean initial state and the mean screening of up to three of them. A shift's initial-state part is that of the core's Kohn–Sham level in the ground state, and its final-state part is the rest, which comes from how the hole is screened. Each binding energy is calculated as a difference from the same line in a gas, and put on an absolute scale by the measured O 1s at 539.9 eV in H₂O (as given in Huang, J. Chem. Theory Comput., 20, 7990, 2024). A shift uses no measured value. The valence edge of In₀.₅Ga₀.₅As is its bulk's, at the layer's middle in the clean stack, in each functional's own bands, and a crystal's includes spin–orbit coupling. Its distance from this cell's last filled level is our DFT code's, with r²SCAN's for PBEsol. A measurement from the Fermi level is higher by that level's height over the edge. An IAO charge is an atom's charge in our DFT code's intrinsic atomic orbitals, in HSE06, without the hole. Atoms keep their numbers in the clean stack. A depth counts from the plane that divides two layers, which an interface's own atoms can lie on either side of. Interface 1 is the upper As-terminated (001) face of In₀.₅Ga₀.₅As under Al₂O₃. Interface 2 is the lower As-terminated (001) face of In₀.₅Ga₀.₅As under Al₂O₃. Added atoms follow the last. A change is an atom's binding energy with the defect, less its own in the clean stack. Places in Å count from the defect's centre, with z across the layers.", "mean_lines_of_the_clean_stack": [{"line": "O 1s", "layer": "amorphous Al₂O₃", "inner_atoms": 44, "of_which_a_hole_counts_in_the_mean": 3, "shift_eV": "the zero", "O 1s binding energy from the valence edge of In₀.₅Ga₀.₅As, eV": {"HSE06": 532.14, "r²SCAN": 532.39, "PBEsol": 532.46}, "standard_deviation_of_their_initial_state_shifts_in_PBEsol_eV": 0.48, "slope_of_the_layer's_initial_state_shifts_along_z_in_PBEsol_eV_per_nm": -0.28, "part of the line that is screening by the other layers, in the continuum model, eV": -0.17}], "the_same_atoms_in_the_clean_stack": [{"atom": "O175", "place": "1.3 Å into the amorphous Al₂O₃ from interface 2", "bonds_angstrom": {"Al142": 1.757, "Al115": 1.824, "Al188": 1.991}, "bond_angles_degrees": [116, 117, 122], "iao_charge": -0.9, "O 1s shift, eV": {"HSE06": -0.46, "r²SCAN": -0.48, "PBEsol": -0.48}, "parts_of_PBEsol's_shift_eV": {"initial_state": 0.1, "final_state": -0.58}}, {"atom": "O112", "place": "2.1 Å into the amorphous Al₂O₃ from interface 2", "bonds_angstrom": {"Al216": 1.727, "Al115": 1.799, "Al147": 1.816}, "bond_angles_degrees": [103, 121, 131], "iao_charge": -0.92, "O 1s shift, eV": {"HSE06": -0.44, "r²SCAN": -0.45, "PBEsol": -0.43}, "parts_of_PBEsol's_shift_eV": {"initial_state": -0.2, "final_state": -0.23}}], "with_the_defect": [{"charge": "+1", "net_spin_moment_mu_B": 0, "Fermi levels at which our DFT code's HSE06 has it lowest of the charges that stayed at the defect, in eV over the valence edge of In₀.₅Ga₀.₅As where that layer comes nearest, in a gap of 0.52 eV": [0.0], "place": "0.3 Å into the amorphous Al₂O₃ from interface 2", "new_bonds_angstrom": {"O110–Al122": 2.14, "Al115–O205": 1.79, "O175–H248": 0.97}, "broken_bonds_angstrom": {"Al115–O175": 3.56, "Al147–O205": 3.19}, "atoms_with_a_hole": [{"atom": "O175", "which": "bonded to the added H", "place": "1.3 Å into the amorphous Al₂O₃ from interface 2", "bonds_angstrom": {"H248": 0.965, "Al142": 1.764, "Al188": 1.983}, "bond_angles_degrees": [109, 118, 126], "iao_charge": -0.79, "O 1s shift, eV": {"HSE06": 1.4, "r²SCAN": 1.34, "PBEsol": 1.15}, "parts_of_PBEsol's_shift_eV": {"initial_state": 1.25, "final_state": -0.1}, "change_eV": {"HSE06": 1.85, "r²SCAN": 1.81, "PBEsol": 1.63}, "parts_of_PBEsol's_change_eV": {"initial_state": 1.16, "final_state": 0.47}}, {"atom": "O112", "which": "3.4 Å from the defect's centre", "place": "2.1 Å into the amorphous Al₂O₃ from interface 2", "bonds_angstrom": {"Al216": 1.746, "Al115": 1.79, "Al147": 1.825}, "bond_angles_degrees": [95, 127, 136], "iao_charge": -0.92, "O 1s shift, eV": {"HSE06": 0.34, "r²SCAN": 0.31, "PBEsol": 0.23}, "parts_of_PBEsol's_shift_eV": {"final_state": -0.29}, "change_eV": {"HSE06": 0.78, "r²SCAN": 0.77, "PBEsol": 0.66}, "parts_of_PBEsol's_change_eV": {"initial_state": 0.72, "final_state": -0.06}}], "near_atoms_angstrom": {"H248": [0.0, 0.0, 0.0], "O175": [-0.14, 0.21, -0.93], "H107": [-0.97, 1.22, 1.53], "Al142": [1.22, 0.81, -1.87], "As2": [-1.99, 0.1, 1.33], "Al188": [-2.04, 0.74, -1.18], "In13": [-0.38, -1.61, 2.82], "O176": [1.03, 2.54, -1.83], "O227": [2.9, 0.84, -1.45], "Al115": [0.38, -3.29], "O112": [1.46, -2.5, -1.71], "O133": [-2.06, -0.38, -2.64], "O126": [1.21, -0.17, -3.32], "O163": [-1.79, 2.32, -1.98], "O127": [-1.21, -3.14, -1.25], "As5": [1.82, -2.84, 1.35], "As7": [2.02, 3.13, 1.36]}, "PBEsol's initial-state changes of the near atoms' lines, with no hole, eV": {"O175 1s": 1.16, "Al142 2p": 0.44, "As2 3d": 0.21, "Al188 2p": 0.14, "In13 3d": 0.22, "O176 1s": 0.39, "O227 1s": 0.29, "Al115 2p": -0.19, "O112 1s": 0.72, "O133 1s": 0.37, "O126 1s": 0.51, "O163 1s": 0.17, "O127 1s": 0.33, "As5 3d": 0.3, "As7 3d": 0.19}}], "agreement_of_the_functionals_on_the_changes": {"margin": 0.1, "all methods": {"on_each_atom's_sign": {"agree": 2, "disagree": 0}, "on_each_pair's_order": {"agree": 1, "disagree": 0}}, "r²SCAN against HSE06": {"on_each_atom's_sign": {"agree": 2, "disagree": 0}, "on_each_pair's_order": {"agree": 1, "disagree": 0}, "mean_difference": -0.025, "mean_absolute_difference_as_percent_of_the_mean_size": 1.9, "mean_absolute_difference_in_changes_between_atoms_as_percent_of_their_mean_size": 2.8}, "PBEsol against HSE06": {"on_each_atom's_sign": {"agree": 2, "disagree": 0}, "on_each_pair's_order": {"agree": 1, "disagree": 0}, "mean_difference": -0.17, "mean_absolute_difference_as_percent_of_the_mean_size": 12.9, "mean_absolute_difference_in_changes_between_atoms_as_percent_of_their_mean_size": 9.3}}, "median minutes for one hole on 32 CPUs, with each functional starting from the last one's orbitals": {"PBEsol": 5.5, "r²SCAN": 7.5, "HSE06": 37.1}, "run_times": ["single points of the ground state in VASP, in PBEsol, then r²SCAN, then HSE06, 2 runs (247 to 248 atoms): 3,037 to 4,898 s each on 32 vCPUs (AMD EPYC).", "single points with a core hole in VASP, in PBEsol, then r²SCAN, then HSE06, 7 runs (247 to 248 atoms): 2,814 to 3,885 s each on 32 vCPUs (AMD EPYC)."]}